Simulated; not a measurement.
{"material": "amorphous Al₄₂B₂₉Si₂₉ oxide", "family": "silicate glasses and oxynitrides", "design": {"base": "Al", "second": "B", "second_percent": 29, "third": "Si", "third_percent": 29, "fourth": null, "fourth_percent": 0, "nitrogen": 0}, "nominal_atomic_percent": {"Al": 15.88, "B": 10.96, "O": 62.19, "Si": 10.96}, "method": "The learned potential PET-MAD-S 1.6 cooled 6 melts of about 100 atoms (starting temperature 4000 to 4200 K) at 110 to 120 K/ps, with its pressure corrected to DFT's, to 45% of their starting temperature, and then to 300 K in a few ps. r²SCAN+rVV10 then relaxed each glass's atoms and volume at 0 K. Springs kept the hot anions from pairing. So fast a quench leaves more disorder than a real glass has, and the composition may really crystallise or unmix. VASP then calculated the cells in r²SCAN+rVV10 at one k-point, without spin. A cell counts as relaxed if no force is over 0.15 eV/Å. A learned potential proposes how the ions follow a strain or a field, and directions in which it slides are pinned. That can leave one cell's modulus a fifth too high. The moduli are Voigt's averages, an upper bound. Neighbours are counted within 1.32 times the cation's usual distance to its three nearest anions, and their means are over the cations. The mean bond length averages each kind of bond's median. The formation energy is from the elements' crystals and molecules, whose runs had their own cutoff and k-meshes, with no correction. The electrons' responses are plain r²SCAN's. The spectrum is of independent electrons on a finer mesh, with the empty bands raised by HSE06's shift. Tauc's line is fitted where α is 30,000 to 200,000 per cm, and no gap is given where it ends well below the cells' lowest transitions. The index is at 633 nm, from ε∞ in a finite field, with that spectrum's dispersion.", "check_against_measurements": {"summary": "Against measurements on dense films and bulk glasses of oxides and oxynitrides, this method's mean error, and its root-mean-square error in a change, were: density 1% low and 5% (45 cases); Young's modulus 18% low and 21% (29 cases); index 1% high and 3% (34 cases); dielectric constant κ 3% low and 37% (76 cases); Tauc gap 13% low and 23% (31 cases, and 1 with no value). Over amorphous materials of all sorts, they were 1% high and 2% for 50 bond lengths, and 1% high and 13% for 53 coordination numbers. No formation energy or thermal conductivity was compared.", "properties": {"density": {"bar": "met", "least_change_taken_as_resolved": "12%"}, "Young's modulus": {"bar": "missed, with an error in a change of 21% (23% among films), against a bar of 11% and 64% for predicting no change", "least_change_taken_as_resolved": "26%"}, "refractive index": {"bar": "missed, with an error in a change of 4.1% among films, against a bar of 3.5% and 19% for predicting no change", "least_change_taken_as_resolved": "7%"}, "dielectric constant κ": {"bar": "missed, with an error in a change of 37% (45% among films), against a bar of 15% and 90% for predicting no change", "least_change_taken_as_resolved": "57%"}, "Tauc gap": {"bar": "missed, with an error in a change of 23%, against a bar of 9% and 39% for predicting no change", "least_change_taken_as_resolved": "26%"}, "mean bond length": {"bar": "missed, with an error in a change of 2.7% among films, against a bar of 2% and 22% for predicting no change", "least_change_taken_as_resolved": "4%"}, "mean coordination number": {"bar": "missed, with an error in a change of 13% (15% among films), against a bar of 10% and 69% for predicting no change", "least_change_taken_as_resolved": "17%"}}}, "density_g_per_cm3": {"mean": 2.439, "standard_error": 0.034, "cells": 6}, "youngs_modulus_gpa": {"mean": 71.178, "standard_error": 2.976, "cells": 5}, "refractive_index": {"mean": 1.548, "standard_error": 0.007, "cells": 4}, "static_dielectric_constant": {"mean": 5.561, "standard_error": 0.116, "cells": 4}, "tauc_gap_ev": {"mean": 6.662, "standard_error": 0.081, "cells": 4}, "mean_coordination": {"mean": 3.842, "standard_error": 0.02, "cells": 6}, "mean_bond_length_angstrom": {"mean": 1.645, "standard_error": 0.004, "cells": 6}, "formation_energy_ev_per_atom": {"mean": -2.913, "standard_error": 0.005, "cells": 6}, "reuss_lower_bound_on_youngs_modulus_gpa": 57.397, "neighbours": {"Al": {"O": {"number": 4.281, "median_distance_angstrom": 1.795}}, "B": {"O": {"number": 3.045, "median_distance_angstrom": 1.372}}, "O": {"Al": {"number": 1.096, "median_distance_angstrom": 1.795}, "B": {"number": 0.536, "median_distance_angstrom": 1.372}, "Si": {"number": 0.704, "median_distance_angstrom": 1.619}}, "Si": {"O": {"number": 4.0, "median_distance_angstrom": 1.619}}}, "spectrum": {"note": "Near and below the gap it includes the defect states that so fast a quench leaves.", "photon_energy_ev": [5.7, 6.2, 6.7, 7.2, 7.7, 8.2, 8.7, 9.2, 9.7], "epsilon_2": [0.0, 0.005, 0.029, 0.084, 0.171, 0.312, 0.516, 0.855, 1.28]}, "notes_on_the_results": {"remarks": ["Cell 5 gave no elastic constants. They came out unstable, which this method's noise can cause.", "HSE06's highest filled and lowest empty levels at Γ, which may be a defect's, lie 5.91, 5.59, 5.94, 5.80 eV apart in the cells. It puts the six levels on each side of the gap 1.15 eV further apart, on average, than r²SCAN does.", "Tauc's line is fitted to the cells' mean r²SCAN spectrum of independent electrons, raised by that much, where α is 30,000 to 200,000 cm⁻¹. α first reaches 10,000 cm⁻¹ at 6.95 eV and 100,000 cm⁻¹ at 8.50 eV.", "The cells' own indices are 1.566, 1.539, 1.535, 1.551, and those cells' mean density is 2.477 g/cm³."]}, "run_times": ["melt and quench on the learned potential PET-MAD-S 1.6 (with VASP's single points, to correct its pressure), 6 runs (98 to 103 atoms): 3,038 to 3,680 s each on 4 vCPUs (Intel Xeon).", "r²SCAN+rVV10 relaxation in VASP, 6 runs (98 to 103 atoms): 330 to 1,092 s each on 16 vCPUs (AMD EPYC, Intel Xeon).", "r²SCAN response to a field in VASP, 4 runs (98 to 103 atoms): 1,091 to 1,833 s each on 16 vCPUs (AMD EPYC).", "r²SCAN+rVV10 force constants in VASP, 4 runs (98 to 103 atoms): 356 to 699 s each on 16 vCPUs (AMD EPYC, Intel Xeon).", "r²SCAN+rVV10 elastic constants in VASP, 5 runs (98 to 103 atoms): 798 to 1,396 s each on 16 vCPUs (AMD EPYC).", "HSE06 levels in VASP, 4 runs (98 to 103 atoms): 99 to 204 s each on 16 vCPUs (AMD EPYC).", "r²SCAN optical spectrum in VASP, 4 runs (98 to 103 atoms): 304 to 572 s each on 16 vCPUs (AMD EPYC).", "r²SCAN+rVV10 elastic constants in VASP, with no result: 995 s on 16 vCPUs (AMD EPYC)."]}